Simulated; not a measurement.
{"formula": "(NH4)2Zn(H2P2O7)2·2H2O", "space_group": "P-1", "property": "electric field gradients and quadrupole couplings", "method": {"name": "r²SCAN+rVV10", "program": "dft", "known_error": "In our tests on 74 crystals, 83 quadrupole couplings of various elements lay typically 10% from the measured ones, and within 25% four times in five, though small ones can be far off."}, "notes": ["The gradients are for atoms at rest. Vzz is the tensor's principal value of largest size. A coupling is the size of eQVzz/h, for the isotope's tabulated quadrupole moment Q (Stone, IAEA, INDC(NDS)-0833, 2021). A site's number counts its element's sites in the structure's order.", "Our tests had no ²H, and no ¹⁴N in a molecule. Where water or a CH₃, NH₃ or NH₄ group turns, a measured coupling is an average, and can be far smaller.", "The remaining notes are on the crystal's structure and ground state.", "In a crystal of molecules, the gap in r²SCAN+rVV10 was typically 35 to 45% narrower than by G₀W₀ in our tests."], "caution": "Some of these results are doubtful; see the notes after them.", "structure": {"cell": {"a": 6.951, "b": 7.183, "c": 7.731, "alpha": 79.64, "beta": 68.9, "gamma": 87.53}, "sites": [["N", "2i", 0.4219, 0.7882, 0.1952], ["H", "2i", 0.1051, 0.2084, 0.6621], ["H", "2i", 0.1236, 0.3417, 0.7996], ["H", "2i", 0.2491, 0.4753, 0.0408], ["H", "2i", 0.322, 0.8929, 0.1751], ["H", "2i", 0.3633, 0.6592, 0.1959], ["H", "2i", 0.4392, 0.7857, 0.3225], ["H", "2i", 0.4048, 0.2172, 0.4385], ["H", "2i", 0.4367, 0.1852, 0.9112], ["Zn", "1a", 0, 0, 0], ["P", "2i", 0.1463, 0.2333, 0.2713], ["P", "2i", 0.27, 0.7148, 0.7355], ["O", "2i", 0.046, 0.2348, 0.7907], ["O", "2i", 0.0955, 0.7316, 0.6413], ["O", "2i", 0.1861, 0.1104, 0.1227], ["O", "2i", 0.2092, 0.1554, 0.4358], ["O", "2i", 0.2466, 0.5177, 0.8501], ["O", "2i", 0.255, 0.4309, 0.1744], ["O", "2i", 0.2615, 0.8748, 0.8382], ["O", "2i", 0.4641, 0.7327, 0.5505]], "relaxed_in": "r²SCAN+rVV10", "starting_structure": "a measured one from the Crystallography Open Database"}, "values": {"sites": {"N": {"Vzz_1e21_V_per_m2": 0.39, "asymmetry": 0.84, "Vzz_axis": "at 28° to the line to its nearest atom, an H", "isotope": "14N", "quadrupole_coupling_size_MHz": 0.193, "highest_NQR_line_MHz": 0.185}, "H1": {"Vzz_1e21_V_per_m2": 3.4, "asymmetry": 0.12, "isotope": "2H", "quadrupole_coupling_size_MHz": 0.235, "highest_NQR_line_MHz": 0.184}, "H2": {"Vzz_1e21_V_per_m2": 3.27, "asymmetry": 0.13, "isotope": "2H", "quadrupole_coupling_size_MHz": 0.226, "highest_NQR_line_MHz": 0.177}, "H3": {"Vzz_1e21_V_per_m2": 1.74, "asymmetry": 0.21, "isotope": "2H", "quadrupole_coupling_size_MHz": 0.12, "highest_NQR_line_MHz": 0.097}, "H4": {"Vzz_1e21_V_per_m2": 2.78, "asymmetry": 0.01, "isotope": "2H", "quadrupole_coupling_size_MHz": 0.192, "highest_NQR_line_MHz": 0.145}, "H5": {"Vzz_1e21_V_per_m2": 2.96, "asymmetry": 0.02, "isotope": "2H", "quadrupole_coupling_size_MHz": 0.205, "highest_NQR_line_MHz": 0.155}, "H6": {"Vzz_1e21_V_per_m2": 2.78, "asymmetry": 0.02, "isotope": "2H", "quadrupole_coupling_size_MHz": 0.192, "highest_NQR_line_MHz": 0.145}, "H7": {"Vzz_1e21_V_per_m2": 1.94, "asymmetry": 0.19, "isotope": "2H", "quadrupole_coupling_size_MHz": 0.134, "highest_NQR_line_MHz": 0.107}, "H8": {"Vzz_1e21_V_per_m2": 2.88, "asymmetry": 0.0, "isotope": "2H", "quadrupole_coupling_size_MHz": 0.199, "highest_NQR_line_MHz": 0.15}, "Zn": {"Vzz_1e21_V_per_m2": 3.02, "asymmetry": 0.73, "isotope": "67Zn", "quadrupole_coupling_size_MHz": 8.91, "highest_NQR_line_MHz": 2.47}, "P1": {"Vzz_1e21_V_per_m2": -4.99, "asymmetry": 0.95}, "P2": {"Vzz_1e21_V_per_m2": 5.61, "asymmetry": 0.83}, "O1": {"Vzz_1e21_V_per_m2": -13.1, "asymmetry": 0.73, "isotope": "17O", "quadrupole_coupling_size_MHz": 8.1, "highest_NQR_line_MHz": 2.24}, "O2": {"Vzz_1e21_V_per_m2": 12.9, "asymmetry": 0.52, "isotope": "17O", "quadrupole_coupling_size_MHz": 8.01, "highest_NQR_line_MHz": 2.29}, "O3": {"Vzz_1e21_V_per_m2": 8.43, "asymmetry": 0.27, "isotope": "17O", "quadrupole_coupling_size_MHz": 5.22, "highest_NQR_line_MHz": 1.54}, "O4": {"Vzz_1e21_V_per_m2": 8.43, "asymmetry": 0.19, "isotope": "17O", "quadrupole_coupling_size_MHz": 5.22, "highest_NQR_line_MHz": 1.56}, "O5": {"Vzz_1e21_V_per_m2": 8.37, "asymmetry": 0.34, "isotope": "17O", "quadrupole_coupling_size_MHz": 5.18, "highest_NQR_line_MHz": 1.52}, "O6": {"Vzz_1e21_V_per_m2": 10.6, "asymmetry": 0.84, "isotope": "17O", "quadrupole_coupling_size_MHz": 6.55, "highest_NQR_line_MHz": 1.78}, "O7": {"Vzz_1e21_V_per_m2": 8.42, "asymmetry": 0.57, "isotope": "17O", "quadrupole_coupling_size_MHz": 5.21, "highest_NQR_line_MHz": 1.48}, "O8": {"Vzz_1e21_V_per_m2": 10.8, "asymmetry": 0.96, "isotope": "17O", "quadrupole_coupling_size_MHz": 6.66, "highest_NQR_line_MHz": 1.77}}}, "ground_state": {"method": "r²SCAN+rVV10", "program": "dft", "energy_above_hull_meV_per_atom": 1, "magnetic_order": "none"}, "notes_on_the_results": {"notes": ["By Löwdin's projections, N's p orbital along the axis of Vzz holds 1.40 electrons, and the two across it 1.42 each on average. These counts move charge from anions to cations, so they compare only between sites with like neighbours, and to about 0.03 electron. In our tests an imbalance of under 0.2 electron followed the gradient poorly.", "Where the asymmetry is near 1, Vzz's sign and axis say little.", "The remaining notes are on the crystal's structure and ground state.", "Its volume ends 5% smaller than in the measured structure from which it began. The calculation leaves out thermal and zero-point expansion."]}, "run_times": {"this_property": ["r²SCAN+rVV10 single point with electric field gradients (39 atoms, 120 k-points): 19 s on 16 vCPUs (AMD EPYC).", "r²SCAN+rVV10 single point (39 atoms, 120 k-points): 27 s on 16 vCPUs (AMD EPYC).", "Together these used 12 vCPU-minutes."]}}